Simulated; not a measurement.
{"formula": "RbCo2SbBr8", "space_group": "R-3", "property": "relaxed structure and formation energy", "method": {"name": "r²SCAN+U+rVV10 (U = 2.3 eV on Co)", "program": "dft", "known_error": "On oxides and halides with a U in our tests, it missed measured formation enthalpies by 0.03 eV per atom and volumes by 2% on average. Its competing phases and elements may have used any of our builds. Put on one zero, their energies agreed within 0.13 meV per atom in nine of ten, but about one magnetic run in fifty ended in another state."}, "notes": ["A learned potential took the relaxation's first steps, and DFT finished it. No distortion of lower symmetry was looked for, except any that an order of spins or orbitals brings, so the crystal may be unstable against one.", "The values with spin–orbit coupling rest on a further run, with no atom moved and the spins started along c. All the others leave it out.", "The hull is built from a list of measured and predicted phases of these elements, in the same method. Most of those were relaxed by a learned potential and then loosely by DFT, which in a few left the potential's cell as it was.", "The energies of the metals with a U, and of O₂, F₂ and Cl₂, each have a shift that is fitted to measured formation enthalpies.", "A label such as Br1 counts that element's sites, in the structure's order.", "Our list of phases has no other structure of this formula, so none was compared.", "In our tests on five chlorides and bromides, the gap in r²SCAN with a U was up to 1.5 eV too narrow.", "r²SCAN+U+rVV10 can choose the wrong magnetic order, or give one to a crystal that really has none."], "caution": "Some of these results are doubtful; see the notes after them.", "values": {"formation_energy_eV_per_atom": -0.845, "energy_above_hull_meV_per_atom": 70, "band_gap_eV": 2.46, "gap_is_direct": false, "least_direct_gap_eV": 2.48, "density_g_per_cm3": 4.28, "volume_Å3_per_atom": 31.17, "magnetic_order": "antiferromagnetic", "kind_of_order_is_decided_in_this_method": true, "net_moment_μB_per_formula_unit": 0.0, "formation_energy_with_spin_orbit_eV_per_atom": -0.839, "band_gap_with_spin_orbit_eV": 2.37, "dimensions_of_bonding": 3, "is_polar": false, "nearest_neighbours_Å": {"Co–Br": 2.34, "Sb–Br": 2.81, "Rb–Br": 3.8}, "neighbours": {"Rb": "12 Br (6 at 3.80 and 6 at 3.88 Å) [RbBr₁₂ cuboctahedron]", "Co": "4 Br (1 at 2.34 and 3 at 2.44 Å) [CoBr₄ tetrahedron]", "Sb": "6 Br at 2.81 Å [SbBr₆ octahedron]", "Br1": "1 Co at 2.34 Å and 3 Rb at 3.88 Å", "Br2": "1 Co at 2.44 Å, 1 Sb at 2.81 Å (Co–Br–Sb 120°) and 1 Rb at 3.80 Å"}, "lowest_mixture_of_other_formulas": [{"formula": "CoBr2", "space_group": "P-3m1", "share_of_atoms": 0.5, "formation_energy_eV_per_atom": -0.679, "structure_is_from": "the Materials Project"}, {"formula": "Rb3Sb2Br9", "space_group": "P2_1/c", "share_of_atoms": 0.292, "formation_energy_eV_per_atom": -1.288, "structure_is_from": "the Materials Project"}, {"formula": "RbSb2Br7", "space_group": "P-1", "share_of_atoms": 0.208, "formation_energy_eV_per_atom": -0.956, "structure_is_by_analogy": true}], "energy_above_that_mixture_meV_per_atom": 70}, "structure": {"cell": {"a": 6.714, "c": 28.743}, "sites": [["Rb", "3a", 0, 0, 0], ["Co", "6c", 0, 0, 0.2498], ["Sb", "3b", 0, 0, 0.5], ["Br", "6c", 0, 0, 0.3312], ["Br", "18f", -0.002, 0.3132, 0.8899]], "relaxed_in": "r²SCAN+U+rVV10 (U = 2.3 eV on Co)", "before_relaxation": {"source": "a calculated one from the Alexandria database", "space_group": "R-3", "cell": {"a": 6.832, "c": 30.996}, "sites": [["Rb", "3a", 0, 0, 0], ["Co", "6c", 0, 0, 0.2452], ["Sb", "3b", 0, 0, 0.5], ["Br", "6c", 0, 0, 0.3203], ["Br", "18f", 0.0012, 0.3281, 0.8878]]}}, "notes_on_the_results": {"notes": ["Through its 4 Br, Co shares corners with 3 Sb. Through its 6 Br, Sb shares corners with 6 Co. That count leaves out Rb.", "The formation energy is relative to bcc Rb, Co's fitted energy, rhombohedral Sb and solid Br₂.", "Occupations of the d shells' natural orbitals, out of 1 for each spin, with U = 2.3 eV on Co: Co, majority 1.00 × 4, 0.99 and minority 0.99 × 2, 0.15, 0.11 × 2.", "The electrons with a U may settle in several states, and this is the lowest that a search found in this cell.", "The band gap is indirect, from the zone-boundary point k = (0, 0.5, 1) to a point near k = (0.34, 0.32, 0.02). The least direct gap lies at a point near k = (0.34, 0.32, 0.27). Here k is in the reciprocal axes of the conventional cell."]}, "run_times": {"relaxation_and_ground_state": ["The learned potential PET-OMat, first guess at the structure, which DFT may not use (12 atoms): 10 s on 4 vCPUs (Intel Xeon).", "r²SCAN+U+rVV10 single point, 7 runs (12 atoms, spin-polarised): from 13 s (25 k-points) to 32 s (32 k-points, light settings) on 4 vCPUs (Intel Xeon), summing to 2.2 min.", "r²SCAN+U+rVV10 single point, 15 runs (spin-polarised): from 7 s (24 atoms, 16 k-points, light settings) to 39 s (24 atoms, 54 k-points, light settings) on 16 vCPUs, summing to 3.6 min.", "r²SCAN+U+rVV10 search for the lowest filling of the orbitals, 2 runs (12 atoms, 16 k-points, spin-polarised, light settings): 42 s to 2.8 min each on 4 vCPUs (Intel Xeon).", "r²SCAN+U+rVV10 relaxation, 2 runs (12 atoms, spin-polarised): 8 s (32 k-points, 2 steps) and 10 s (25 k-points, 7 steps) on 16 vCPUs (Intel Xeon).", "r²SCAN+U+rVV10 single point (12 atoms, 32 k-points, light settings): 34 s on 4 vCPUs (Intel Xeon).", "r²SCAN+U+rVV10 single point with band energies, 4 runs (12 atoms, spin-polarised): from 23 s (108 k-points, bands at 15 k-points) to 37 s (108 k-points, bands at 68 k-points) on 16 vCPUs (Intel Xeon), summing to 1.8 min.", "r²SCAN+U+rVV10+SOC single point with band energies (12 atoms, 25 k-points, bands at 12 k-points): 20 s on 16 vCPUs (Intel Xeon).", "Together these used 2.0 vCPU-hours."]}}